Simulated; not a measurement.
{"formula": "Zr4FeRu3", "space_group": "P4/mmm", "property": "Bader charges", "method": {"name": "r²SCAN, with Bader's analysis of the density", "program": "our DFT code", "known_error": "In our tests on over 100 crystals, our DFT code's and VASP's mean charges of an element differed by 0.01 e in the median, and by about 0.3 e at most, in perchlorates, where our DFT code's match a calculation with all the electrons."}, "notes": ["Sites are numbered by element in the order of the structure's list, and are given only where an element's atoms differ by 0.05 e or more.", "A Bader charge is not an oxidation state: in a salt it's usually smaller, and in an alloy it also counts how the atoms share the space.", "Our own script averages the atoms' charges, and gives any maximum of the density on a bond between two like atoms of a non-metal or metalloid to those atoms.", "Electrons between the atoms, as in an electride, count as an atom's unless the density has a maximum there.", "The remaining notes are on the crystal's structure and ground state.", "r²SCAN puts the magnetic metals Cr, Fe and Co too low in energy beside many of their compounds, so one that has been made can seem unstable, most of all where that element is among its competing phases.", "r²SCAN can give a metal moments that are too large, or that the real one lacks, and can choose the wrong order."], "caution": "The crystal's structure or ground state is in some doubt; see the notes after the results.", "values": {"mean_charges_e": {"Zr": 1.48, "Fe": -1.22, "Ru": -1.56}, "charges_of_unlike_sites_e": {"Zr1": 1.4, "Zr2": 1.55}, "mean_basin_volumes_Å3": {"Zr": 13.4, "Fe": 18.1, "Ru": 21.6}}, "structure": {"cell": {"a": 3.245, "c": 12.959}, "sites": [["Zr", "2g", 0, 0, 0.1205], ["Zr", "2g", 0, 0, 0.3733], ["Fe", "1c", 0.5, 0.5, 0], ["Ru", "1d", 0.5, 0.5, 0.5], ["Ru", "2h", 0.5, 0.5, 0.2488]], "relaxed_in": "r²SCAN", "starting_structure": "a calculated one from the Alexandria database"}, "ground_state": {"method": "r²SCAN", "program": "our DFT code", "energy_above_hull_meV_per_atom": 28, "magnetic_order": "antiferromagnetic", "kind_of_order_is_decided_in_this_method": false}, "notes_on_the_results": {"notes": ["The remaining notes are on the crystal's structure and ground state.", "The magnetic order is undecided, since the lowest states are too close to rank with confidence."]}, "run_times": {"this_property": ["Our DFT code, r²SCAN single point with Bader charges (16 atoms, 338 k-points, spin-polarised): 41 s on 16 vCPUs (AMD EPYC)."]}}